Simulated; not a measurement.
{"material": "amorphous SiO₂/largely crystalline HfO₂ with an oxide layer of 50% Ba and 50% Th", "family": "dipole layers between amorphous silica and largely crystalline hafnia", "design": {"dopant": "Ba", "codopant": "Th", "share": 50}, "added_cations_1e14_per_cm2": {"Ba": 3.63, "Th": 3.63}, "method": "Learned potentials made this structure. NEP89 quenched the two films, and PET-MAD relaxed them, and then, with every mass set to 25 u, melted the middle of the stack at 5000 K, held it at 3200 K for 4.5 ps, cooled it to 1400 K in 9 ps and then to 100 K, and relaxed it. r²SCAN at 500 eV (PAW, Γ point, dipole correction) then relaxed it for up to 12 steps, towards 0.12 eV/Å. Atoms tagged 0 stayed where the potentials put them, and those tagged 2 moved as one body. The undoped stacks' and crystalline oxides' values were calculated beforehand in the DFT code, with the same PAW files. A threshold shift is the vacuum step of a blank, which is the same stack with a layer of HfO₂, less this stack's.", "check_against_measurements": "This method missed its check: for six elements, differences between mean shifts were 0.32 V off, where 0.25 was allowed and predicting no change gives 0.44. That supports a large change's direction, and not its size. The other quantities are unchecked. No measured shift was compared for Ba. No measured shift was compared for Th.", "limits": "There is no silicon channel, gate metal or fixed charge, and the layer was put at the interface by hand. The potentials have no explicit long-range electrostatics. PET-MAD's energies favour large dipoles more than r²SCAN's do, so it probably exaggerates differences between layers. The slab's free faces can set its gap. The melt's height is fixed by an assumed volume for each oxide, which the added thickness mostly repeats.", "note": "This is one small glass. Its step scatters from glass to glass by 0.6 to 1.2 V, depending on the layer, so only the mean of many is a prediction. A state's shares are as the DFT code divides it among the atoms, and another division would give other shares.", "zero_of_the_shifts": "The blank only adds HfO₂ to HfO₂, which should shift nothing, yet its vacuum step lies 0.26 ± 0.05 V from that of the stack with no layer, for an unknown cause. So the zero of these shifts is unsure by about that much, and those from the blank were mostly more negative than the measured ones.", "threshold_shift_of_all_cells_V": {"mean": -1.018, "standard_error": 0.074, "cells": 128, "mean_from_the_stack_with_no_layer": -0.753}, "r2SCAN": {"vacuum_step_hafnia_less_silica_eV": -0.348, "slab_gap_eV": 3.965, "highest_filled_state_shares": {"O": 0.96, "Si": 0.0, "Hf": 0.04, "Th": 0.0, "Ba": 0.0}, "lowest_empty_state_shares": {"O": 0.66, "Si": 0.2, "Hf": 0.01, "Th": 0.08, "Ba": 0.04}, "threshold_shift_V": -1.476, "largest_force_left_eV_per_angstrom": 0.101, "dopants": {"Ba": {"effective_coordination_number": 4.63, "oxygen_bond_angstrom": 2.678, "share_of_its_oxygens_on_Si": 0.6, "share_of_its_oxygens_on_Hf": 0.5}, "Th": {"effective_coordination_number": 5.31, "oxygen_bond_angstrom": 2.308, "share_of_its_oxygens_on_Si": 0.5, "share_of_its_oxygens_on_Hf": 0.55}}, "Si_O_Si_bridges": 40, "oxygens_on_one_Si": 16, "O_O_bonds": 0}, "structure_from_the_learned_potentials": {"cell_angstrom": [10.5, 10.5, 30.0], "elements": "O Si O O O O O O Si Si O O O Si O O O Si O O Si O O O Si Si O Si Si Si Si O O O O O O Si Si O Si O Si O O O O O Si Si O O O Si O O O Si O O Si O Si O O Si Si O O O O O Hf O O O Hf O O O O O O O O O Hf O Hf O O O O O O O Hf O O O O O Hf O Hf O O O Hf O Hf Hf Hf O O O Hf O Hf Hf O O O Hf Hf O Hf O Hf O O Hf O O O Hf O Hf Hf Hf O Hf O O Th Ba O Ba O O O O O Th O O O O O Th O Ba Th Ba", "tags": "11000011000111110101000110110001100010001001010111000100100101010110100021211122221122221212212211122111121222221212111121122122212211111212211111111111111111111111", "positions_angstrom": [[6.018, 2.317, 15.695], [0.866, 1.068, 9.549], [7.84, 9.416, 5.901], [8.157, 5.403, 7.691], [1.144, 0.239, 6.148], [3.814, 4.537, 5.889], [6.648, 8.552, 10.372], [6.645, 0.77, 10.005], [5.002, 1.686, 6.424], [2.759, 5.348, 6.851], [5.724, 2.92, 5.678], [4.038, 0.825, 12.119], [4.364, 9.665, 10.097], [4.432, 2.351, 11.878], [7.713, 6.672, 11.522], [5.199, 7.449, 12.358], [7.448, 3.324, 9.199], [9.225, 6.7, 10.878], [1.737, 1.59, 8.27], [3.38, 0.858, 15.055], [8.158, 5.497, 6.063], [0.932, 2.723, 5.95], [3.029, 6.828, 6.27], [9.244, 5.255, 9.997], [0.813, 5.82, 13.065], [9.995, 9.21, 8.954], [9.723, 8.147, 10.228], [1.392, 3.024, 11.801], [6.322, 9.556, 6.467], [4.019, 7.942, 6.886], [8.679, 4.283, 8.741], [5.514, 5.956, 10.165], [10.161, 6.685, 12.225], [1.177, 5.092, 6.75], [6.14, 9.698, 8.085], [0.122, 8.522, 5.905], [9.202, 0.645, 13.373], [4.744, 5.787, 8.748], [5.435, 4.437, 6.132], [9.903, 0.354, 9.003], [6.18, 7.167, 11.119], [5.652, 0.36, 5.807], [0.051, 3.935, 6.528], [7.472, 3.926, 14.237], [9.838, 3.474, 7.923], [5.165, 2.804, 10.468], [8.956, 8.503, 7.941], [1.57, 0.012, 10.519], [0.253, 0.778, 13.736], [6.183, 2.207, 9.353], [4.578, 7.365, 8.322], [5.369, 8.294, 6.054], [9.338, 4.465, 5.574], [7.142, 7.662, 16.934], [8.583, 6.984, 5.663], [2.973, 9.179, 6.795], [0.641, 2.436, 10.474], [1.333, 9.26, 6.752], [5.412, 1.902, 7.969], [0.898, 2.131, 13.066], [9.041, 8.372, 6.319], [3.001, 3.181, 11.863], [1.845, 1.586, 6.65], [3.935, 4.291, 19.102], [5.596, 4.886, 7.694], [5.978, 3.443, 14.497], [5.891, 9.796, 9.66], [3.397, 1.702, 6.241], [2.291, 6.435, 13.02], [3.217, 5.222, 8.434], [0.969, 8.95, 8.309], [6.674, 5.241, 5.434], [6.554, 7.748, 24.14], [9.18, 4.436, 18.836], [0.01, 6.009, 24.513], [1.39, 2.782, 20.314], [2.042, 9.827, 15.362], [9.488, 2.516, 20.921], [2.452, 9.506, 24.561], [5.257, 9.497, 24.51], [2.771, 4.25, 22.737], [0.051, 4.261, 22.55], [1.403, 9.465, 20.669], [9.428, 7.78, 18.91], [2.453, 6.0, 24.554], [8.026, 0.751, 22.749], [6.552, 0.749, 24.137], [7.698, 9.502, 24.566], [0.075, 4.282, 20.365], [0.057, 0.752, 22.553], [4.057, 7.674, 18.974], [0.003, 2.513, 24.504], [2.776, 0.75, 22.745], [6.749, 7.76, 18.573], [5.307, 7.742, 22.552], [8.029, 7.755, 22.756], [2.813, 9.438, 19.186], [9.379, 9.522, 20.856], [4.225, 0.625, 19.015], [5.3, 4.247, 22.544], [2.446, 2.505, 24.555], [1.286, 4.944, 18.378], [5.72, 0.778, 20.348], [8.154, 6.357, 17.007], [2.984, 2.337, 19.181], [0.059, 7.766, 22.561], [6.73, 9.469, 20.514], [8.023, 4.256, 22.744], [3.891, 6.0, 23.027], [7.694, 2.502, 24.555], [9.141, 6.005, 23.04], [1.303, 4.254, 24.133], [2.791, 6.023, 19.318], [5.306, 0.744, 22.549], [1.702, 0.724, 18.966], [5.256, 5.993, 24.505], [5.452, 7.765, 20.39], [5.974, 7.558, 15.842], [0.266, 7.813, 20.479], [8.227, 6.138, 19.128], [5.252, 2.5, 24.502], [6.7, 0.442, 18.422], [4.165, 9.415, 20.864], [1.309, 7.755, 24.143], [1.303, 0.754, 24.138], [4.153, 6.056, 20.956], [3.892, 9.501, 23.032], [7.699, 5.998, 24.564], [9.136, 2.506, 23.03], [2.664, 6.247, 16.159], [0.008, 9.513, 24.524], [3.887, 2.501, 23.026], [4.167, 2.396, 20.911], [6.577, 5.819, 20.217], [9.335, 6.078, 20.89], [8.162, 9.571, 18.976], [1.386, 6.003, 20.745], [6.549, 4.25, 24.132], [0.175, 0.821, 20.374], [9.145, 9.506, 23.044], [2.777, 7.753, 22.748], [5.385, 4.176, 20.49], [6.532, 2.638, 19.968], [0.532, 8.44, 15.744], [3.03, 9.425, 11.863], [2.358, 3.28, 15.29], [3.075, 9.612, 17.094], [8.208, 2.437, 17.568], [0.291, 5.567, 14.584], [4.8, 4.543, 14.74], [5.503, 2.756, 13.026], [9.454, 0.58, 18.787], [0.711, 4.434, 12.152], [4.186, 6.741, 14.558], [3.342, 8.802, 14.159], [7.996, 9.045, 16.789], [3.478, 2.38, 17.265], [1.121, 9.957, 13.299], [0.599, 0.885, 15.32], [4.801, 0.689, 16.676], [1.555, 7.709, 18.746], [8.924, 8.668, 14.209], [0.563, 6.53, 16.759], [8.374, 2.876, 12.295]]}, "structure_after_r2SCAN": {"cell_angstrom": [10.5, 10.5, 30.0], "elements": "O Si O O O O O O Si Si O O O Si O O O Si O O Si O O O Si Si O Si Si Si Si O O O O O O Si Si O Si O Si O O O O O Si Si O O O Si O O O Si O O Si O Si O O Si Si O O O O O Hf O O O Hf O O O O O O O O O Hf O Hf O O O O O O O Hf O O O O O Hf O Hf O O O Hf O Hf Hf Hf O O O Hf O Hf Hf O O O Hf Hf O Hf O Hf O O Hf O O O Hf O Hf Hf Hf O Hf O O Th Ba O Ba O O O O O Th O O O O O Th O Ba Th Ba", "tags": "11000011000111110101000110110001100010001001010111000100100101010110100021211122221122221212212211122111121222221212111121122122212211111212211111111111111111111111", "positions_angstrom": [[6.026, 2.42, 15.44], [0.833, 1.105, 9.532], [7.84, 9.416, 5.901], [8.157, 5.403, 7.691], [1.144, 0.239, 6.148], [3.814, 4.537, 5.889], [6.624, 8.583, 10.372], [6.634, 0.781, 9.999], [5.002, 1.686, 6.424], [2.759, 5.348, 6.851], [5.724, 2.92, 5.678], [4.191, 0.841, 12.057], [4.328, 9.693, 10.002], [4.449, 2.385, 11.801], [7.667, 6.683, 11.488], [5.149, 7.505, 12.318], [7.448, 3.324, 9.199], [9.174, 6.722, 10.847], [1.737, 1.59, 8.27], [3.219, 1.01, 14.778], [8.158, 5.497, 6.063], [0.932, 2.723, 5.95], [3.029, 6.828, 6.27], [9.217, 5.269, 9.989], [0.872, 5.929, 12.882], [9.995, 9.21, 8.954], [9.696, 8.17, 10.226], [1.379, 3.137, 11.669], [6.322, 9.556, 6.467], [4.019, 7.942, 6.886], [8.679, 4.283, 8.741], [5.498, 5.967, 10.167], [10.074, 6.714, 12.207], [1.177, 5.092, 6.75], [6.14, 9.698, 8.085], [0.122, 8.522, 5.905], [9.087, 0.896, 13.172], [4.744, 5.787, 8.748], [5.435, 4.437, 6.132], [9.903, 0.354, 9.003], [6.138, 7.199, 11.103], [5.652, 0.36, 5.807], [0.051, 3.935, 6.528], [7.372, 4.243, 14.164], [9.838, 3.474, 7.923], [5.132, 2.853, 10.376], [8.956, 8.503, 7.941], [1.553, 0.066, 10.484], [0.126, 1.005, 13.582], [6.184, 2.211, 9.343], [4.578, 7.365, 8.322], [5.369, 8.294, 6.054], [9.338, 4.465, 5.574], [7.164, 7.814, 16.542], [8.583, 6.984, 5.663], [2.973, 9.179, 6.795], [0.591, 2.497, 10.39], [1.333, 9.26, 6.752], [5.412, 1.902, 7.969], [0.749, 2.404, 12.978], [9.041, 8.372, 6.319], [2.985, 3.137, 11.774], [1.845, 1.586, 6.65], [3.94, 4.386, 18.654], [5.596, 4.886, 7.694], [5.909, 3.639, 14.358], [5.869, 9.827, 9.652], [3.397, 1.702, 6.241], [2.253, 6.732, 12.815], [3.217, 5.222, 8.434], [0.969, 8.95, 8.309], [6.674, 5.241, 5.434], [6.564, 7.851, 23.69], [9.18, 4.588, 18.349], [0.02, 6.113, 24.064], [1.394, 2.862, 19.916], [1.89, 10.006, 15.166], [9.483, 2.625, 20.453], [2.462, 9.609, 24.111], [5.267, 9.6, 24.06], [2.781, 4.354, 22.287], [0.061, 4.365, 22.1], [1.396, 9.572, 20.268], [9.445, 7.866, 18.458], [2.463, 6.103, 24.105], [8.037, 0.855, 22.3], [6.563, 0.852, 23.687], [7.709, 9.605, 24.117], [0.105, 4.391, 19.89], [0.068, 0.856, 22.104], [4.079, 7.798, 18.521], [0.013, 2.616, 24.054], [2.786, 0.854, 22.296], [6.772, 7.883, 18.165], [5.318, 7.846, 22.102], [8.039, 7.859, 22.306], [2.811, 9.538, 18.818], [9.373, 9.62, 20.404], [4.234, 0.696, 18.622], [5.31, 4.351, 22.094], [2.457, 2.608, 24.106], [1.243, 4.941, 17.989], [5.748, 0.899, 19.92], [8.158, 6.503, 16.562], [3.003, 2.42, 18.8], [0.069, 7.87, 22.111], [6.731, 9.579, 20.098], [8.033, 4.36, 22.294], [3.901, 6.103, 22.577], [7.704, 2.605, 24.106], [9.151, 6.109, 22.59], [1.313, 4.357, 23.684], [2.827, 6.122, 18.775], [5.316, 0.847, 22.099], [1.711, 0.825, 18.539], [5.266, 6.096, 24.056], [5.444, 7.879, 19.964], [5.947, 7.764, 15.502], [0.28, 7.908, 20.046], [8.212, 6.239, 18.724], [5.262, 2.604, 24.053], [6.713, 0.55, 18.011], [4.162, 9.498, 20.449], [1.319, 7.859, 23.694], [1.314, 0.858, 23.688], [4.136, 6.168, 20.479], [3.902, 9.604, 22.582], [7.709, 6.102, 24.115], [9.146, 2.609, 22.58], [2.684, 6.384, 16.203], [0.019, 9.617, 24.075], [3.897, 2.605, 22.576], [4.195, 2.507, 20.479], [6.565, 5.931, 19.791], [9.334, 6.181, 20.44], [8.181, 9.692, 18.574], [1.405, 6.104, 20.246], [6.559, 4.353, 23.682], [0.178, 0.943, 19.936], [9.155, 9.609, 22.594], [2.787, 7.856, 22.299], [5.382, 4.295, 20.046], [6.538, 2.765, 19.522], [0.473, 8.478, 15.361], [3.018, 9.491, 11.806], [2.254, 3.429, 15.165], [3.049, 9.699, 16.75], [8.193, 2.548, 17.143], [0.46, 5.492, 14.383], [4.676, 4.665, 14.63], [5.515, 2.963, 12.873], [9.469, 0.682, 18.343], [0.875, 4.645, 11.845], [4.072, 6.888, 14.495], [3.272, 8.956, 14.031], [8.017, 9.188, 16.373], [3.578, 2.459, 16.923], [1.011, 10.2, 13.129], [0.424, 1.057, 15.179], [4.786, 0.73, 16.292], [1.536, 7.83, 18.332], [8.862, 8.868, 13.854], [0.438, 6.636, 16.503], [8.358, 3.248, 12.245]]}, "run_times": ["melt and quench of 2 cells with the learned potential PET-MAD, 64 runs (164 atoms): 2,105 to 6,146 s each on 4 vCPUs (AMD EPYC, Intel Xeon).", "r²SCAN relaxation, 128 runs (164 atoms): 163 to 2,644 s each on 16 vCPUs (AMD EPYC, Intel Xeon).", "HSE06 single point, 4 runs (164 atoms): 470 to 730 s each on 16 vCPUs (AMD EPYC, Intel Xeon)."]}